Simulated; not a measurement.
{"formula": "Cs2AmO4", "space_group": "I4/mmm", "property": "effective masses", "method": {"name": "r²SCAN without spin–orbit coupling or phonons, as the bare bands' conductivity masses, averaged over each edge's carriers at 300 K", "program": "The DFT code and BoltzTraP2 26.3.1"}, "notes": ["A carrier's mass is the harmonic mean over directions.", "The distance to the next band is the least at one k-point, among the states within 0.1 eV of the edge.", "The masses are averaged over magnetic domains.", "The moments are held in their order, which a real crystal may have lost at 300 K. Another order, even of nearly the same energy, can halve or double a heavy mass.", "Values are capped at 50 mₑ. A heavier mass is only rough, and the interpolation's noise can make it far too light.", "In reality an actinide's 5f bands are much changed by spin–orbit coupling and by correlation, which are left out, so the figures for any edge that is made of them are only a rough guide.", "The remaining notes are on the crystal's structure and ground state.", "Rough estimates, from structures that learned potentials relaxed, put some other structures of this formula higher, and DFT didn't calculate them.", "Nearly all the compounds of Am from which the hull is built are copies of like elements' compounds, so a missing competing phase is likelier than usual.", "A partly filled 5f shell has several states in r²SCAN, and a calculation can end in one that is up to 0.1 eV per atom above the lowest, with another gap and another ranking of the magnetic orders. In our tests against measurement, r²SCAN bound trivalent americium too weakly, by about 0.8 eV for each Am atom, and tetravalent by 0.4. So it can make americium divalent where it really isn't.", "r²SCAN puts the filled 5f levels of americium too high and the empty ones too low, so the real gap may be much wider than r²SCAN's, as it was by 1.5 to 2 eV in our tests of three dioxides.", "r²SCAN can choose the wrong magnetic order, or give one to a crystal that really has none."], "caution": "Some of these results are doubtful; see the notes after them.", "structure": {"cell": {"a": 4.406, "c": 14.743}, "sites": [["Cs", "4e", 0, 0, 0.3496], ["Am", "2a", 0, 0, 0], ["O", "4c", 0, 0.5, 0], ["O", "4e", 0, 0, 0.1269]], "relaxed_in": "r²SCAN", "starting_structure": "a guess, made by putting other elements into another crystal's structure, with its cell estimated from like compounds, by learned potentials and a fit to DFT's volumes"}, "values": {"electron_mass_mₑ": 4.2, "electron_masses_by_direction_mₑ": {"in the ab plane": 2.8, "along c": "over 50"}, "electron_density_of_states_mass_mₑ": 8.6, "effective_density_of_conduction_states_at_300_K_per_cm3": 6.4e+20, "distance_to_the_next_conduction_band_of_its_spin_eV": 0.2, "hole_mass_mₑ": 4.9, "hole_masses_by_direction_mₑ": {"in the ab plane": 3.3, "along c": "over 50"}, "hole_density_of_states_mass_mₑ": 7.0, "effective_density_of_valence_states_at_300_K_per_cm3": 4.6e+20, "distance_to_the_next_valence_band_of_its_spin_eV": 0.15}, "ground_state": {"method": "r²SCAN", "program": "dft", "energy_above_hull_meV_per_atom": 0, "magnetic_order": "antiferromagnetic"}, "notes_on_the_results": {"notes": ["Electrons: 2.80 mₑ in the ab plane and 13000 along c, with a harmonic mean of 4.19. Their density-of-states mass, with all bands and valleys, is 8.63 mₑ. At the edge's own wavevector, the next band of its spin lies 0.24 eV higher. Among the states within 0.1 eV of the edge, that vertical distance falls to about 0.20 eV.", "Holes: 3.30 mₑ in the ab plane and 560 along c, with a harmonic mean of 4.93. Their density-of-states mass, with all bands and valleys, is 7.00 mₑ. At the edge's own wavevector, the next band of its spin lies 0.23 eV lower. Among the states within 0.1 eV of the edge, that vertical distance falls to about 0.15 eV.", "The gap of these bands, 0.38 eV, is well under HSE06's, 1.67, so their edges may be other states than the real ones, or have other shapes.", "The magnetic cell is twice as large as the crystal's primitive cell. That folds the bands, so the next band can be the same one, brought from another wavevector.", "The remaining notes are on the crystal's structure and ground state.", "The ground state's moments on americium are the spins alone, without the orbital moments that spin–orbit coupling brings. The real moments on americium, and their order, may be quite different, or they may vanish."], "on_the_method": {"known_error": "We have no test on magnets or on bands as narrow as its electrons' and holes', whose masses depend strongly on the functional, and whose real carriers often hop as small polarons."}}, "run_times": {"this_property": ["r²SCAN single point with band energies, 4 runs (14 atoms, 144 k-points, spin-polarised): from 13 s (bands at 58 k-points) to 43 s (bands at 320 k-points) on 16 vCPUs (AMD EPYC), summing to 2.2 min.", "BoltzTraP2, band interpolation and Boltzmann transport (14 atoms, 8 bands, 313 irreducible k-points): 4 s on 4 vCPUs (Intel Xeon).", "Together these used 35 vCPU-minutes."]}}